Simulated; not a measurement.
{"formula": "KOH", "space_group": "P2_1/c", "property": "infrared spectrum", "method": {"name": "r²SCAN, from the harmonic vibrations at Γ and the Born charges", "program": "dft", "known_error": "In our tests of r²SCAN on 200 measured infrared and Raman lines of 41 crystals, half of the frequencies were within 1.6% and nine in ten within 7%, soft ones worst, but no intensity was compared with a measurement."}, "notes": ["By symmetry, the optical modes are 9Ag + 9Bg, seen in Raman spectra alone; and 8Au + 7Bu, seen in infrared spectra alone.", "Only a few kinds of bond are examined in naming a mode's motion, so it may also stretch others.", "The lines are at their harmonic, transverse frequencies. Stability away from Γ wasn't calculated. Intensities are areas, averaged over directions and for a mole of the formula as it's written. A relative one has the largest as 100, and is null where symmetry forbids the line. Brackets give the direction of the field that is absorbed. Only the main shares of the kinetic energy are given.", "Harmonic stretches of bonds to H lie several per cent above the real ones.", "The remaining notes are on the crystal's structure and ground state.", "The gap in r²SCAN is typically 20 to 30% too narrow, by our tests."], "caution": "Some of these results are doubtful; see the notes after them.", "structure": {"cell": {"a": 5.607, "b": 3.966, "c": 7.843, "beta": 110.81}, "sites": [["K", "4e", 0.2202, 0.2486, 0.4307], ["O", "4e", 0.2889, 0.7309, 0.1992], ["H", "4e", 0.4319, 0.6128, 0.733]], "relaxed_in": "r²SCAN", "starting_structure": "a measured one, of the deuterated compound, from the Crystallography Open Database"}, "values": {"infrared_active_lines": 15, "strongest_line_cm-1": 3528, "its_intensity_km_per_mol": 260, "total_intensity_km_per_mol": 1028, "highest_polar_longitudinal_frequency_cm-1": 3596, "lines": [{"frequency_cm-1": 66, "symmetry": "Ag", "relative_intensity": null, "raman_active": true, "kinetic_energy": "O 57%, K 43%"}, {"frequency_cm-1": 94, "symmetry": "Au (∥ b)", "relative_intensity": 0, "raman_active": false, "kinetic_energy": "K 90%"}, {"frequency_cm-1": 95, "symmetry": "Bg", "relative_intensity": null, "raman_active": true, "kinetic_energy": "K 71%, O 28%"}, {"frequency_cm-1": 105, "symmetry": "Bu (⊥ b)", "relative_intensity": 0, "raman_active": false, "kinetic_energy": "K 99%"}, {"frequency_cm-1": 112, "symmetry": "Ag", "relative_intensity": null, "raman_active": true, "kinetic_energy": "K 98%"}, {"frequency_cm-1": 122, "symmetry": "Bg", "relative_intensity": null, "raman_active": true, "kinetic_energy": "K 93%"}, {"frequency_cm-1": 127, "symmetry": "Bg", "relative_intensity": null, "raman_active": true, "kinetic_energy": "K 84%"}, {"frequency_cm-1": 157, "symmetry": "Ag", "relative_intensity": null, "raman_active": true, "kinetic_energy": "O 59%, K 39%", "motion": "shifts OH groups"}, {"frequency_cm-1": 157, "symmetry": "Au (∥ b)", "relative_intensity": 0, "raman_active": false, "kinetic_energy": "K 71%, O 28%"}, {"frequency_cm-1": 161, "symmetry": "Ag", "relative_intensity": null, "raman_active": true, "kinetic_energy": "K 56%, O 44%"}, {"frequency_cm-1": 163, "symmetry": "Ag", "relative_intensity": null, "raman_active": true, "kinetic_energy": "K 63%, O 35%"}, {"frequency_cm-1": 170, "symmetry": "Bu (⊥ b)", "relative_intensity": 47, "raman_active": false, "kinetic_energy": "O 70%, K 28%", "motion": "shifts OH groups"}, {"frequency_cm-1": 172, "symmetry": "Au (∥ b)", "relative_intensity": 45, "raman_active": false, "kinetic_energy": "O 69%, K 30%", "motion": "shifts OH groups"}, {"frequency_cm-1": 176, "symmetry": "Bu (⊥ b)", "relative_intensity": 49, "raman_active": false, "kinetic_energy": "O 68%, K 31%", "motion": "shifts OH groups"}, {"frequency_cm-1": 177, "symmetry": "Bg", "relative_intensity": null, "raman_active": true, "kinetic_energy": "O 62%, K 37%", "motion": "shifts OH groups"}, {"frequency_cm-1": 221, "symmetry": "Au (∥ b)", "relative_intensity": 1, "raman_active": false, "kinetic_energy": "O 81%, K 19%", "motion": "shifts OH groups"}, {"frequency_cm-1": 233, "symmetry": "Ag", "relative_intensity": null, "raman_active": true, "kinetic_energy": "O 95%", "motion": "shifts OH groups"}, {"frequency_cm-1": 238, "symmetry": "Au (∥ b)", "relative_intensity": 2, "raman_active": false, "kinetic_energy": "O 75%, K 21%", "motion": "shifts OH groups"}, {"frequency_cm-1": 243, "symmetry": "Bu (⊥ b)", "relative_intensity": 0, "raman_active": false, "kinetic_energy": "O 94%", "motion": "shifts OH groups"}, {"frequency_cm-1": 244, "symmetry": "Bg", "relative_intensity": null, "raman_active": true, "kinetic_energy": "O 85%", "motion": "shifts OH groups"}, {"frequency_cm-1": 258, "symmetry": "Bg", "relative_intensity": null, "raman_active": true, "kinetic_energy": "O 93%", "motion": "shifts OH groups"}, {"frequency_cm-1": 707, "symmetry": "Au (∥ b)", "relative_intensity": 29, "raman_active": false, "kinetic_energy": "H 98%", "motion": "turns OH groups"}, {"frequency_cm-1": 708, "symmetry": "Ag", "relative_intensity": null, "raman_active": true, "kinetic_energy": "H 98%", "motion": "turns OH groups"}, {"frequency_cm-1": 792, "symmetry": "Ag", "relative_intensity": null, "raman_active": true, "kinetic_energy": "H 100%", "motion": "turns OH groups"}, {"frequency_cm-1": 794, "symmetry": "Au (∥ b)", "relative_intensity": 0, "raman_active": false, "kinetic_energy": "H 100%", "motion": "turns OH groups"}, {"frequency_cm-1": 882, "symmetry": "Bu (⊥ b)", "relative_intensity": 26, "raman_active": false, "kinetic_energy": "H 98%", "motion": "turns OH groups"}, {"frequency_cm-1": 917, "symmetry": "Bg", "relative_intensity": null, "raman_active": true, "kinetic_energy": "H 96%", "motion": "turns OH groups"}, {"frequency_cm-1": 1007, "symmetry": "Bg", "relative_intensity": null, "raman_active": true, "kinetic_energy": "H 99%", "motion": "turns OH groups"}, {"frequency_cm-1": 1028, "symmetry": "Bu (⊥ b)", "relative_intensity": 8, "raman_active": false, "kinetic_energy": "H 99%", "motion": "turns OH groups"}, {"frequency_cm-1": 3527, "symmetry": "Ag", "relative_intensity": null, "raman_active": true, "kinetic_energy": "H 94%", "motion": "stretches O–H"}, {"frequency_cm-1": 3528, "symmetry": "Au (∥ b)", "relative_intensity": 100, "raman_active": false, "kinetic_energy": "H 94%", "motion": "stretches O–H"}, {"frequency_cm-1": 3576, "symmetry": "Bg", "relative_intensity": null, "raman_active": true, "kinetic_energy": "H 94%", "motion": "stretches O–H"}, {"frequency_cm-1": 3580, "symmetry": "Bu (⊥ b)", "relative_intensity": 85, "raman_active": false, "kinetic_energy": "H 94%", "motion": "stretches O–H"}]}, "ground_state": {"method": "r²SCAN", "program": "dft", "energy_above_hull_meV_per_atom": 0, "magnetic_order": "none"}, "notes_on_the_results": {"notes": ["The second strongest line, at 3580 cm⁻¹, is 85% as strong as the strongest, so a small error could make them change places.", "The Born charges, as means over directions and each element's atoms, are 1.13 for K, −1.50 for O and 0.38 for H."]}, "run_times": {"this_property": ["r²SCAN DFPT Γ-point phonons, permittivity and Born charges with their ground state (12 atoms, 60 k-points, further k-points of its own for the field's response): 17 s on 16 vCPUs (AMD EPYC)."]}}